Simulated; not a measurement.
{"formula": "Co2N", "space_group": "Pnnm", "property": "band gap", "method": {"name": "HSE06, without phonons or spin–orbit coupling", "program": "dft", "known_error": "In our tests on 44 magnetic insulators of 3d metals, HSE06 missed the measured gap, mostly an edge of absorption, by 0.7 eV on average, and was usually too wide."}, "notes": ["Whether the gap is direct is judged in the zone of the magnetic cell, which is twice as large as the crystal's primitive cell and folds its bands.", "HSE06 can open a false gap in a magnetic chalcogenide, pnictide or intermetallic compound of V, Cr, Fe, Co or Ni that is really a metal, or make a real gap far too wide: in one of our tests three times the measured one.", "The remaining notes are on the crystal's structure and ground state.", "r²SCAN can give a metal moments that are too large, or that the real one lacks, and can choose the wrong order.", "r²SCAN puts the magnetic metals Cr, Fe and Co too low in energy beside many of their compounds, so this crystal's energy above the hull may be too high."], "caution": "Some of these results are doubtful; see the notes after them.", "values": {"band_gap_eV": 0.51, "gap_type": "indirect", "least_direct_gap_eV": 0.61}, "structure": {"cell": {"a": 4.297, "b": 4.576, "c": 2.796}, "sites": [["Co", "4g", 0.2603, 0.3274, 0], ["N", "2a", 0, 0, 0]], "relaxed_in": "r²SCAN", "starting_structure": "a measured one from the Crystallography Open Database"}, "ground_state": {"method": "r²SCAN", "program": "dft", "energy_above_hull_meV_per_atom": 197, "band_gap_eV": 0.0, "magnetic_order": "antiferromagnetic"}, "notes_on_the_results": {"notes": ["The moments change markedly in HSE06: one on Co is 1.94 μB, against 1.10 μB in r²SCAN.", "The structure was relaxed as a metal's, since r²SCAN leaves it no gap.", "The remaining notes are on the crystal's structure and ground state.", "In its magnetic order, a distortion shifts atoms by up to 0.01 Å, which is averaged out in the structure that is given."]}, "run_times": {"this_property": ["HSE06 single point with band energies, 5 runs (12 atoms, 189 k-points, spin-polarised): from 4.9 min to 19 min (both of those: bands at 11 k-points) on 16 vCPUs (AMD EPYC), summing to 76 min.", "PBEsol+U single point, 2 runs (12 atoms, 3×3×3 k-mesh, spin-polarised): 5 to 41 s each on 4 vCPUs (AMD EPYC).", "PBEsol+U search for the lowest filling of the orbitals (12 atoms, 3×3×3 k-mesh, spin-polarised, light settings): 19 s on 4 vCPUs (AMD EPYC).", "Together these used 20 vCPU-hours."]}}